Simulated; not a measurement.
{"formula": "Cu2PdTe2Se", "space_group": "C2/m", "property": "optical response and colour of a metal", "method": {"name": "r²SCAN", "program": "dft", "known_error": "In our tests on 21 metals, its reflectance near 633 nm missed the measured one by 4 percentage points in the median, but by 19 to 28 in copper, TiN and AuAl₂, and in an earlier test by 38 in VN."}, "notes": ["The spectrum is that of independent particles, without local fields or spin–orbit coupling. The free electrons' damping isn't calculated, but taken as 0.1 eV. The transitions between bands are smeared by 0.1 eV, and their lifetimes, which would smooth peaks and dips, are left out.", "A reflectance is a flat surface's at normal incidence, and the colour is that of its mirror reflection in daylight. They and ε are means over polarisations. The film is free-standing and has that mean ε, and the sunlight is AM1.5G. The sphere is far smaller than the wavelength, and a value for a range is a mean over photon energy.", "r²SCAN puts the filled d bands of Cu too high, so any transitions from them begin too low, in a true metal by some tenths of an eV.", "The lowest plasmon is taken as the first energy at which ε₁ rises through zero with an ε₂ under 2, or under 5 if that zero is sharp. The strongest peak of energy loss can lie far higher. Over 8 eV ε₁ often grazes zero, so the plasmon can be many eV wide, and another zero could have counted. Its energy hasn't been tested against measurement."], "caution": "The crystal's structure or ground state is in some doubt; see the notes after the results.", "structure": {"cell": {"a": 18.539, "b": 3.802, "c": 7.953, "beta": 99.46}, "sites": [["Cu", "4i", 0.0313, 0, 0.1616], ["Cu", "4i", 0.2968, 0, 0.5551], ["Pd", "4i", 0.3465, 0, 0.8827], ["Te", "4i", 0.2481, 0, 0.2394], ["Te", "4i", 0.4407, 0, 0.617], ["Se", "4i", 0.0991, 0, 0.9286]], "relaxed_in": "r²SCAN", "starting_structure": "a calculated one from the Open Quantum Materials Database"}, "values": {"unscreened_plasma_energy_of_free_electrons_eV": 2.4, "least_unscreened_plasma_energy_over_polarisations_eV": 1.02, "polarisation_of_plasmon_and_onset": "in the direction in which the crystal conducts best", "lowest_plasmon_eV": 16.42, "interband_onset_eV": null, "reflectance_percent": {"450 nm": 38, "550 nm": 60, "633 nm": 60, "650 nm": 60}, "permittivity_at_633_nm": {"ε1": -6.7, "ε2": 15}, "interband_ε2": {"0.5 eV": 42, "0.75 eV": 29, "1 eV": 28, "1.25 eV": 26, "1.5 eV": 28, "2 eV": 14, "3 eV": 4.1, "5 eV": 6.5}, "plasmonic_quality_−ε1/ε2_at_633_nm": 0.45, "colour_CIELAB": {"L*": 81, "a*": -5, "b*": 21, "C*": 22}, "sunlight_absorbed_by_an_opaque_piece_percent": 46, "daylight_through_a_10_nm_film_percent": 41, "width_of_hyperbolic_range_eV": 0.04, "absorption_of_a_small_sphere_in_water_um2_per_um3": {"400 to 700 nm": 33, "700 to 1350 nm": 5.8}, "mean_interband_ε2_from_800_to_2500_nm": 30}, "ground_state": {"method": "r²SCAN", "program": "dft", "energy_above_hull_meV_per_atom": 83, "magnetic_order": "none"}, "notes_on_the_results": {"notes": ["The free electrons' plasma energy is 2.40 eV (3.5 along b, 2.0 at 36° from a and 1.0 at 27° from c). The plasmon is given for light polarised in the direction in which the crystal conducts best. That polarisation's ε₁ first rises through zero at 1.28 eV, but with an ε₂ of 16 that is too damped to count as a plasmon. The lowest zero that is sharp, or has little loss, is the plasmon at 16.42 eV.", "Up to 8 eV, the mean ε₂ of the transitions between bands has local peaks of 43 at 0.5 eV and 6.8 at 4.8 eV. For light polarised in the direction in which the crystal conducts best, the ε₂ of the transitions between bands is already over 1 at 0.3 eV, the lowest energy that is looked at, so no onset is given. A clear window, in which it stays under 1 just above the plasmon, is looked for only where the plasmon lies under 5 eV.", "At 633 nm, by axis, ε is −16 + 14i at 24° from a, −5.1 + 13i at 34° from c and 0.67 + 18i along b. Depending on the polarisation, the reflectance runs from 51 to 73%, a contrast of 22 points.", "Between 0.5 and 5 eV, a small sphere of it in water absorbs with its most prominent peak at 2.65 eV, where its cross-section for each volume is 54 μm² per μm³ and ε is −3.0 + 3.3i for the polarisation that absorbs most. The sphere's plasmon needs ε₁ near −3.5 and a small ε₂.", "From 0.3 eV, the lowest energy that is looked at, to 1.28 eV, ε₁ is negative for one polarisation and positive for another, and that is the widest of several such stretches. But to count as hyperbolic it has to be larger in size than ε₂ in both, and no such range is 0.05 eV wide. Within that stretch it comes nearest at 0.30 eV, where ε is −85 + 74i along b and 51 + 25i at 39° from c.", "The remaining notes are on the crystal's structure and ground state.", "The crystal's relaxation moved far from the starting structure."]}, "run_times": {"this_property": ["r²SCAN single point with independent-particle optics (12 atoms, 240 k-points, 120-point k-mesh for the optics, 193 bands, k·p interpolation between the k-points): 76 s on 16 vCPUs (Intel Xeon)."]}}